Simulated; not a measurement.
{"formula": "BeAlB", "space_group": "F-43m", "property": "Bader charges", "method": {"name": "r²SCAN, with Bader's analysis of the density", "program": "our DFT code", "known_error": "In our tests on over 100 crystals, our DFT code's and VASP's mean charges of an element differed by 0.01 e in the median, and by about 0.3 e at most, in perchlorates, where our DFT code's match a calculation with all the electrons."}, "notes": ["A Bader charge is not an oxidation state: in a salt it's usually smaller, and in an alloy it also counts how the atoms share the space.", "Our own script averages the atoms' charges, and gives any maximum of the density on a bond between two like atoms of a non-metal or metalloid to those atoms.", "Electrons between the atoms, as in an electride, count as an atom's unless the density has a maximum there."], "caution": "The crystal's structure or ground state is in some doubt; see the notes after the results.", "values": {"mean_charges_e": {"Be": 1.58, "Al": 2.26, "B": -3.84}, "mean_basin_volumes_Å3": {"Be": 2.2, "Al": 4.5, "B": 23.6}}, "structure": {"cell": {"a": 4.95}, "sites": [["Be", "4a", 0, 0, 0], ["Al", "4b", 0.5, 0.5, 0.5], ["B", "4c", 0.25, 0.25, 0.25]], "relaxed_in": "r²SCAN", "starting_structure": "a calculated one from the Materials Project"}, "ground_state": {"method": "r²SCAN", "program": "our DFT code", "energy_above_hull_meV_per_atom": 0, "magnetic_order": "none"}, "notes_on_the_results": {"notes": ["The remaining notes are on the crystal's structure and ground state.", "The ground state's bands, in r²SCAN, touch or overlap only slightly, and that functional can close a real gap."]}, "run_times": {"this_property": ["Our DFT code, r²SCAN single point with Bader charges (3 atoms, 19×19×19 k-mesh): 3 s on 4 vCPUs (AMD EPYC)."]}}